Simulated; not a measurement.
{"title": "On bare rutile TiO₂(110), one Ti atom takes 3 acnac", "sort": "removal by an acid", "process": "A model of a step in thermal atomic layer etching. Materials and reagents are varied systematically, so this pair needn't be a known or workable etch.", "surface": "bare rutile TiO₂(110). The reacting atom is one of the top Ti atoms, chosen for its low coordination. It starts with 5 O as neighbours.", "notation": "Each energy is that of its equation's right side less the left, so it's negative where energy is released. What isn't in square brackets is a gas. acnac is 4-iminopent-2-en-2-olate.", "series": [{"series": "On oxides, a metal atom takes 3 acnac", "what_changes": "the surface", "here": "bare rutile TiO₂(110)"}, {"series": "On the (110) face of a rutile dioxide, a metal atom takes 3 acnac", "what_changes": "the compound", "here": "TiO₂"}, {"series": "On bare rutile TiO₂(110), one Ti atom takes 3 of an anionic ligand", "what_changes": "the ligand", "here": "acnac"}, {"series": "On bare rutile TiO₂(110), one Ti atom takes one acnac after another", "what_changes": "their number", "here": 3}], "method": {"slab": "The slab was cut from the bulk crystal, with 3 trilayers, of which the lowest is held. Its back has split water, which stands in for the crystal below. For this record DFT relaxed all but the 54 held atoms of the slab's 126 (Ti₃₆H₁₂O₇₈), in a periodic cell of 10.97 by 10.97 Å at 72° (1.15 nm²) that is 30 Å high.", "dft": "Plane-wave PAW DFT in our DFT code, with a cutoff of 570 eV (around which the plane waves fade out), the Γ point alone, Gaussian smearing of 0.02 eV and a dipole correction. Each gas is one molecule in a box, at the same cutoff. Structures were converged on r²SCAN+rVV10's own forces, to 0.03 eV/Å unless a doubt says otherwise, by our optimiser, in which a learned potential only chooses the next point. Each energy is then a single point with a search for lower electronic states, magnetic ones included. The values in HSE06-D3(BJ), rev-vdW-DF2, RPBE and ωB97M-V are such single points on r²SCAN+rVV10's structures, and not those methods' own minima or saddles. RPBE has no dispersion term, so can put a state that dispersion binds, as it does a large adsorbed molecule, far too high.", "search": "Each changed surface was searched with the potential PET-MAD-S 1.6, learned from r²SCAN without spin, with D3(BJ) added, in 528 to 576 relaxations from random starts, short hot dynamics, ligands placed anew, hops of anions and hops of protons. Only forms in which every ligand is whole and bonded to the reacting atom, and no other metal atom has moved by over 1.6 Å, were counted. Those counts include a deeper search, from new starts and with more moves of anions, for the surface with 2 acnac on its Ti atom and 2 H on its O atoms and the surface with 3 acnac on its Ti atom and 3 H on its O atoms. More starts were then made from these states' forms and their relatives' (with other ligands, or more or fewer, on this slab or a like one), and most were first relaxed and ranked with a second learned potential. Such a start led DFT to the given form of [the surface with 3 acnac on its Ti atom and 3 H on its O atoms]. This record's counts and times leave out that ranking, and the starts that weren't kept. Molecules' shapes and spins were searched with the learned potential OrbMol-v2. DFT relaxed the lowest one or few of each, and its own lowest is given. A lower form may exist."}, "known_errors": ["This sort missed our check against whether acetylacetone etches oxide powders continuously, a little or not at all, which tests only an order. Over 9 cases, the energy of an atom's whole removal from one flat face in r²SCAN+rVV10 put 7 of 20 like pairs (35%) in the measured order, where the mark was 75% and chance gives 50%. So these energies alone don't tell which oxides an acid etches. No other acid was tested. Split afterwards, 4 of 6 pairs of one valence were right, but only 3 of the other 14. The likely reason is that these energies lack the entropy of the gas that is used up, and so favour a metal that takes more ligands.", "A search with twice the effort and another seed led DFT to a form of one of the changed surfaces over 0.1 eV lower in 11 of 46 repeated cases (by up to 1.33 eV). Those repeats were made without any deeper search. On halides, slabs with 1.5 to 2.1 times the atoms changed 12 cases' energies by 0.076 eV on average (2.1% of their mean size), and by at most 0.22. VASP, on the same structures and where it found the same total moments, changed 26 cases' energies by 0.035 eV on average (1.3% of their mean size), and by at most 0.18. A finer k-mesh changed 24 cases' energies by 0.007 eV on average (0.2% of their mean size), and by at most 0.08.", "With two or more ligands on the atom, one search alone can miss a far lower form. ", "Molecules and crystals passed our check of the changes between like cases, against measured or tabulated enthalpies, which include the vibrations that these energies lack. r²SCAN+rVV10's mean errors, with their shares of the enthalpies' mean size, were 0.17 eV (5%) for 19 sublimations of halides, 0.10 eV (9%) for 13 gaseous dimers and adducts, 0.31 eV (33%) for 9 gas reactions that each exchange two to four F for Cl (half of it from InF₃ alone) and 0.33 eV (35%) for 4 reactions that form gaseous acetylacetonates. In the first two groups its values mostly lie above the enthalpies. On r²SCAN+rVV10's structures the four shares were 4, 8, 50 and 52% in HSE06-D3(BJ); 11, 10, 39 and 46% in rev-vdW-DF2; 43, 42, 41 and 53% in RPBE; 4, 5, 35 and 24% in ωB97M-V.", "Energies are electronic ones, extrapolated to no smearing, with no zero-point, thermal or entropy terms and no spin–orbit coupling. They hold for this slab and coverage, and the slab's size wasn't varied for this case.", "These are differences between minima. No barrier was calculated, nor any decomposition of the ligands, and each gas is the one written molecule, though some would condense or form larger ones."], "doubts": ["Some of these results are doubtful; see the notes after them."], "values": [{"quantity": "energy to take up the last ligand from its acid", "definition": "[the surface with 2 acnac on its Ti atom and 2 H on its O atoms] + Hacnac → [the surface with 3 acnac on its Ti atom and 3 H on its O atoms]", "eV": {"r²SCAN+rVV10": -1.03, "HSE06-D3(BJ)": -0.94, "rev-vdW-DF2": -0.74, "RPBE": 0.69, "ωB97M-V": -1.17}, "agreement": "The 4 methods with dispersion agree on the sign, and span 0.43 eV, or 42% of r²SCAN+rVV10's value. RPBE, without dispersion, has the opposite sign to r²SCAN+rVV10."}], "notes": ["In the search for the surface with 2 acnac on its Ti atom and 2 H on its O atoms, the learned potential met a form 1.43 eV below its own lowest, in which a ligand was no longer bonded to the reacting atom, and which DFT didn't calculate. That form was passed over, so the state may be metastable.", "With 2 acnac, the Ti atom has moved 4.7 Å from its site, and is already partly removed.", "In the search for the surface with 3 acnac on its Ti atom and 3 H on its O atoms, the learned potential met a form 0.23 eV below the given one, in which a ligand was no longer bonded to the reacting atom, and which DFT didn't calculate. That form was passed over, so the state may be metastable.", "With 3 acnac, the Ti atom has moved 6.2 Å from its site, and is already partly removed."], "states": {"about": "All of these are r²SCAN+rVV10's, unless a key names another method. An atom's number is its place in the cell, and a bonded neighbour is any atom within about 1.3 times the sum of the covalent radii. A slab's gap and edges are those of the whole thin slab at its k-points, surface states and underside included, so they aren't the material's own. The dipole is the whole cell's, and is positive where its positive end is on top. Numbers differ from state to state. Positions are those of the reacting atom, its ligands and their bonded neighbours, or of the atoms around a vacancy, with the vacuum along +z.", "each": [{"state": "the starting surface", "formula": "Ti₃₆H₁₂O₇₈", "bonded_neighbours_Å": {"Ti98": "O86 1.79, O110 1.94, O109 1.94, O119 1.94, O118 1.94"}, "bonds_that_tie_it_to_the_surface_Å": {"Ti98": [1.79, 1.94, 1.94, 1.94, 1.94]}, "bader_charges_e": {"Ti98": 2.33}, "gap_eV": {"r²SCAN+rVV10": 2.27, "HSE06-D3(BJ)": 3.43}, "band_edges_from_the_vacuum_eV": {"r²SCAN+rVV10": {"highest_filled": -7.53, "lowest_empty": -5.26}, "HSE06-D3(BJ)": {"highest_filled": -8.27, "lowest_empty": -4.84}}, "dipole_e_Å": -0.52}, {"state": "the surface with 2 acnac on its Ti atom and 2 H on its O atoms", "formula": "Ti₃₆C₁₀H₃₀N₂O₈₀", "other_starts_relaxed_by_dft_lie_higher_by_eV": [0.12, 0.36, 0.39, 0.41, 0.5, 0.62], "bonded_neighbours_Å": {"Ti98": "O121 1.90, O122 1.94, O144 1.95, O129 1.95, N150 2.08, N135 2.14", "H127": "O118 0.97", "H128": "O110 0.97"}, "bonds_that_tie_it_to_the_surface_Å": {"Ti98": [1.9, 1.94]}, "ligands'_bonds_to_metal_atoms_Å": ["acnac: O129–Ti98 1.95, N135–Ti98 2.14", "acnac: O144–Ti98 1.95, N150–Ti98 2.08"], "rise_from_its_starting_place_Å": 2.82, "bader_charges_e": {"Ti98": 2.32, "O129": -1.2, "N135": -1.29, "O144": -1.21, "N150": -1.28, "sum over the ligands": -0.98}, "gap_eV": {"r²SCAN+rVV10": 2.04, "HSE06-D3(BJ)": 2.92}, "dipole_e_Å": 0.46}, {"state": "the surface with 3 acnac on its Ti atom and 3 H on its O atoms", "formula": "Ti₃₆C₁₅H₃₉N₃O₈₁", "other_starts_relaxed_by_dft_lie_higher_by_eV": [0.3, 0.31, 0.39, 0.42], "bonded_neighbours_Å": {"Ti98": "O124 1.79, O145 2.01, O160 2.02, O130 2.07, N136 2.03, N151 2.09", "H127": "O119 0.97", "H128": "O109 0.97", "H129": "O123 0.97"}, "bonds_that_tie_it_to_the_surface_Å": {"Ti98": [1.79]}, "ligands'_bonds_to_metal_atoms_Å": ["acnac: O130–Ti98 2.07, N136–Ti98 2.03", "acnac: O145–Ti98 2.01, N151–Ti98 2.09", "acnac: O160–Ti98 2.02, O160–Ti100 2.27, N166–Ti101 2.16"], "rise_from_its_starting_place_Å": 3.13, "bader_charges_e": {"Ti98": 2.31, "O130": -1.24, "N136": -1.34, "O145": -1.23, "N151": -1.27, "O160": -1.25, "N166": -1.26, "sum over the ligands": -1.65}, "gap_eV": {"r²SCAN+rVV10": 2.11, "HSE06-D3(BJ)": 3.03}, "band_edges_from_the_vacuum_eV": {"r²SCAN+rVV10": {"highest_filled": -4.88, "lowest_empty": -2.77}, "HSE06-D3(BJ)": {"highest_filled": -5.32, "lowest_empty": -2.29}}, "dipole_e_Å": 1.09}, {"state": "Hacnac", "formula": "C₅H₉NO", "bonded_neighbours_Å": {"H1": "N8 1.02"}, "bader_charges_e": {"H1": 0.51, "O2": -1.21, "N8": -1.28}}]}, "notes_on_the_results": {"doubts": ["Binding on this face swings with the number of layers. On the bare slab, split water is bound about 0.1 eV (8%) more strongly than the mean for six and seven layers, and NH₃ within 2% of it. The slab's highest filled level lies in its lower half, about 0.3 eV inside the upper half's gap.", "In the surface with 2 acnac on its Ti atom and 2 H on its O atoms the ligands come within 2.6 Å of their periodic images, so its energy is that of a crowded layer.", "In the surface with 3 acnac on its Ti atom and 3 H on its O atoms the ligands come within 2.6 Å of their periodic images, so its energy is that of a crowded layer."]}, "run_times": ["r²SCAN+rVV10 relaxation in our DFT code, with the learned potential PET-MAD choosing the steps, 13 runs (126 to 174 atoms): 57 to 510 s each on 16 vCPUs (AMD EPYC, AMD EPYC 9755, Intel Xeon).", "r²SCAN+rVV10 single point in our DFT code, with a search for lower electronic states, 13 runs (126 to 174 atoms): 87 to 882 s each on 16 vCPUs (AMD EPYC, AMD EPYC 9755, Intel Xeon, Intel Xeon 6975P-C, Intel Xeon Platinum 8488C).", "search for low forms with the learned potential PET-MAD and D3(BJ), 7 runs (129 to 174 atoms): 1,821 to 6,974 s each on 16 vCPUs (AMD EPYC, Intel Xeon).", "search for low forms with the learned potential PET-MAD and D3(BJ) (126 atoms): 2,694 s on 32 vCPUs (AMD EPYC).", "rev-vdW-DF2 single point in our DFT code, with a search for lower electronic states, 3 runs (126 to 174 atoms): 41 to 232 s each on 16 vCPUs (AMD EPYC, AMD EPYC 9755, Intel Xeon).", "RPBE single point in our DFT code, with a search for lower electronic states, 3 runs (126 to 174 atoms): 26 to 182 s each on 16 vCPUs (AMD EPYC, AMD EPYC 9755, Intel Xeon).", "HSE06-D3(BJ) single point in our DFT code, with a search for lower electronic states (126 atoms): 19 s on one H200.", "ωB97M-V single point in our DFT code, with a search for lower electronic states, 3 runs (126 to 174 atoms): 35 to 44 s each on one H100.", "HSE06-D3(BJ) single point in our DFT code, with a search for lower electronic states, 2 runs (158 to 174 atoms): 20 to 23 s each on one H100.", "search for a molecule's low forms with the learned potential OrbMol-v2 (16 atoms): 68 s on 8 vCPUs (Intel Xeon).", "r²SCAN+rVV10 relaxation of a molecule in our DFT code, with the learned potential OrbMol-v2 choosing the steps (16 atoms): 30 s on 16 vCPUs (AMD EPYC).", "r²SCAN+rVV10 single point of a molecule in our DFT code, with a search for lower electronic states (16 atoms): 53 s on 8 vCPUs (AMD EPYC).", "rev-vdW-DF2 single point of a molecule in our DFT code, with a search for lower electronic states (16 atoms): 33 s on 8 vCPUs (AMD EPYC).", "RPBE single point of a molecule in our DFT code, with a search for lower electronic states (16 atoms): 18 s on 8 vCPUs (AMD EPYC).", "HSE06-D3(BJ) single point of a molecule in our DFT code, with a search for lower electronic states (16 atoms): 19 s on one H200.", "ωB97M-V single point of a molecule in our DFT code, with a search for lower electronic states (16 atoms): 20 s on one H200."]}